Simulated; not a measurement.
{"formula": "LaNiSb2", "space_group": "P4/nmm", "property": "electric field gradients and quadrupole couplings", "method": {"name": "r²SCAN", "program": "our DFT code", "known_error": "In our tests on 74 crystals, 83 quadrupole couplings of various elements lay typically 10% from the measured ones, and within 25% four times in five, though small ones can be far off."}, "notes": ["The gradients are for atoms at rest. Vzz is the tensor's principal value of largest size. A coupling is the size of eQVzz/h, for the isotope's tabulated quadrupole moment Q (Stone, IAEA, INDC(NDS)-0833, 2021). A site's number counts its element's sites in the structure's order.", "Spin–orbit coupling is left out, which can move the gradients at and beside Sb. In our tests it moved some heavy elements' by next to nothing, and Bi's in Bi₂Se₃ by over half.", "The gradient at Ni is less sure than the known error says. In our repeats of gradients over 0.3 × 10²¹ V/m² that passed our other checks, our DFT code's and VASP's sizes differed by over a quarter at 17 of 48 sites of Ni and 12 of 44 of Ir, against 4% of all others."], "caution": "Some of these results are doubtful; see the notes after them.", "structure": {"origin_choice": 2, "cell": {"a": 4.422, "c": 10.087}, "sites": [["La", "2c", 0.25, 0.25, 0.2426], ["Ni", "2a", 0.75, 0.25, 0], ["Sb", "2b", 0.75, 0.25, 0.5], ["Sb", "2c", 0.25, 0.25, 0.8764]], "relaxed_in": "r²SCAN", "starting_structure": "a calculated one from the Materials Project"}, "values": {"sites": {"La": {"Vzz_1e21_V_per_m2": -2.51, "asymmetry": 0.0, "isotope": "139La", "quadrupole_coupling_size_MHz": 12.5, "highest_NQR_line_MHz": 2.68}, "Ni": {"Vzz_1e21_V_per_m2": 0.7, "asymmetry": 0.0, "isotope": "61Ni", "quadrupole_coupling_size_MHz": 2.73, "highest_NQR_line_MHz": 1.36}, "Sb1": {"Vzz_1e21_V_per_m2": -40.3, "asymmetry": 0.0, "Vzz_axis": "along c", "isotope": "121Sb", "quadrupole_coupling_size_MHz": 529, "highest_NQR_line_MHz": 159}, "Sb2": {"Vzz_1e21_V_per_m2": 3.65, "asymmetry": 0.0, "Vzz_axis": "along c", "isotope": "121Sb", "quadrupole_coupling_size_MHz": 47.9, "highest_NQR_line_MHz": 14.4}}}, "ground_state": {"method": "r²SCAN", "program": "our DFT code", "energy_above_hull_meV_per_atom": 43, "magnetic_order": "none"}, "notes_on_the_results": {"notes": ["By Löwdin's projections, Sb1's p orbital along the axis of Vzz holds 1.40 electrons, and the two across it 1.00 each on average; Sb2's p orbital along the axis of Vzz holds 1.24 electrons, and the two across it 1.25 each on average. These counts move charge from anions to cations, so they compare only between sites with like neighbours, and to about 0.03 electron. They can explain a change of tens of percent in a gradient, but no smaller one.", "At La and Ni, a coarser mesh of k-points may change the gradient by up to a quarter, or by 0.04 × 10²¹ V/m² where it is small."]}, "run_times": {"this_property": ["Our DFT code, r²SCAN single point with electric field gradients (8 atoms, 2,028 k-points): 13 s on 16 vCPUs (AMD EPYC).", "Our DFT code, r²SCAN single point with electric field gradients (8 atoms, 968 k-points): 39 s on 4 vCPUs (Intel Xeon).", "Our DFT code, r²SCAN single point (8 atoms, 432 k-points): 32 s on 4 vCPUs (Intel Xeon).", "Together these used 8.2 vCPU-minutes."]}}